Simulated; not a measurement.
{"formula": "LiTl3F4", "space_group": "Pmn2_1", "property": "effective masses", "method": {"name": "r²SCAN without spin–orbit coupling or phonons, as the bare bands' conductivity masses, averaged over each edge's carriers at 300 K", "program": "The DFT code and BoltzTraP2 26.3.1", "known_error": "Without spin–orbit coupling, masses in compounds of Tl, Pb, Bi, Po or At can be far off, and in our tests on two lead chalcogenides were about four times the measured ones or more."}, "notes": ["A carrier's mass is the harmonic mean over directions.", "The distance to the next band is the least at one k-point, among the states within 0.1 eV of the edge.", "Spin–orbit coupling on its heavy atoms can change the masses markedly.", "Coordinates of k are in the reciprocal axes of the conventional cell.", "The remaining notes are on the crystal's structure and ground state.", "Without spin–orbit coupling, the gap in r²SCAN of a halide of Tl or Pb is typically about 10% too narrow.", "With spin–orbit coupling a gap in r²SCAN is usually too narrow, so it needn't be nearer the real one than the gap without."], "values": {"electron_mass_mₑ": 0.72, "electron_masses_by_direction_mₑ": {"along a": 0.48, "along b": 0.62, "along c": 2.0}, "electron_density_of_states_mass_mₑ": 1.9, "effective_density_of_conduction_states_at_300_K_per_cm3": 6.8e+19, "conduction_bottom_at": "near k = (0, 0.32, 0.18)", "distance_to_the_next_conduction_band_eV": 0.25, "hole_mass_mₑ": 2.4, "hole_masses_by_direction_mₑ": {"along c": 1.2, "along b": 3.9, "along a": 5.6}, "hole_density_of_states_mass_mₑ": 3.0, "effective_density_of_valence_states_at_300_K_per_cm3": 1.3e+20, "valence_top_at": "Γ", "distance_to_the_next_valence_band_eV": 0.09}, "structure": {"cell": {"a": 8.204, "b": 5.937, "c": 6.355}, "sites": [["Li", "2a", 0, 0.244, 0], ["Tl", "2a", 0, 0.7309, 0.4693], ["Tl", "4b", 0.233, 0.7639, 0.9771], ["F", "2a", 0, 0.5148, 0.1437], ["F", "2a", 0, 0.9818, 0.162], ["F", "4b", 0.1939, 0.2165, 0.8511]], "relaxed_in": "r²SCAN", "starting_structure": "a calculated one from the Alexandria database"}, "ground_state": {"method": "r²SCAN", "program": "dft", "energy_above_hull_meV_per_atom": 46, "magnetic_order": "none"}, "run_times": {"this_property": ["r²SCAN single point with band energies, 5 runs (16 atoms, 36 k-points): from 18 s (bands at 42 k-points) to 51 s (bands at 320 k-points) on 16 vCPUs (Intel Xeon), summing to 3.1 min.", "r²SCAN single point with band energies, 2 runs (16 atoms, 36 k-points): 12 s (bands at 1 k-point) and 24 s (bands at 16 k-points) on 4 vCPUs (Intel Xeon).", "BoltzTraP2, band interpolation and Boltzmann transport (16 atoms, 4 bands, 522 irreducible k-points): 19 s on 4 vCPUs (AMD EPYC).", "Together these used 53 vCPU-minutes."]}}